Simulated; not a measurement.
{"formula": "CdS", "space_group": "P6_3mc", "property": "point defect", "of": {"defect": "O on S's site"}, "method": {"name": "HSE06 supercell at one k-point, with the atoms relaxed from where r²SCAN+rVV10 left them after a search in PBEsol, and corrected for its size, with r²SCAN+rVV10's changes of energy in a larger supercell of 96 atoms", "program": "VASP 6.6.1, with our DFT code for the band gap and the permittivities, and pydefect 0.10.1 for the correction", "known_error": "This sort of defect wasn't checked systematically, but donors' levels deeper than 0.1 eV were 0.3 eV from measured ones on average, and anion vacancies' 0.5 eV; those tests had no larger supercell and no relaxation in the hybrid."}, "notes": ["Charges from +2 to −2 were calculated, in a supercell of 48 atoms whose images lie 10.7 Å apart. There, at one mean-value k-point, away from Γ, VASP relaxed 19 defect structures with PBEsol, and then, with r²SCAN+rVV10, the best at each charge that the defect held. A relaxation stops, often at its first step in the second functional, once it is predicted to gain under 4 meV more in the first or 8 meV in the second, and that gain is counted. One that runs out of steps may have up to 50 meV left. The size correction (after Kumagai and Oba) uses a static permittivity of 8.5 to 9.1 by axis.", "VASP then relaxed the perfect cell and four of the defect's structures in HSE06, on the same lattice but without dispersion forces. The perfect cell's atoms hardly moved. The valence-band top is the perfect cell's highest level, moved by r²SCAN's step from its k-point to the true top, and the gap of 2.2 eV is HSE06's by our DFT code.", "An electron that might trap itself beside it wasn't sought. Only the nearest neighbours are listed, so longer bonds may be left out.", "The remaining notes are on the crystal's structure and ground state.", "The gap in r²SCAN+rVV10 is typically 20 to 30% too narrow, by our tests."], "structure": {"cell": {"a": 4.145, "c": 6.733}, "sites": [["Cd", "2b", "1/3", "2/3", 0], ["S", "2b", "1/3", "2/3", 0.377]], "relaxed_in": "r²SCAN+rVV10", "starting_structure": "a measured one from the Crystallography Open Database"}, "values": {"host_band_gap_eV": 2.23, "stable_charges": [0], "transition_levels": []}, "ground_state": {"method": "r²SCAN+rVV10", "program": "our DFT code", "energy_above_hull_meV_per_atom": 0, "magnetic_order": "none"}, "notes_on_the_results": {"notes": ["With r²SCAN+rVV10, VASP also relaxed the states that are stable or nearly so in a larger supercell, of 96 atoms whose images lie 13.5 Å apart, and corrected them likewise. That changed their energies by −0.03 eV at 0. HSE06 wasn't run in that cell, and its energies at those charges are given the same changes.", "The defect is neutral at every Fermi level, with no level found in the gap. No positive state was found to be stable in the gap (though the crossing (+2/0) lies only 0.14 eV inside the valence band). No negative state was found to be stable in the gap.", "Counting from the valence-band top, the study from r²SCAN+rVV10's energies, in the same gap, has no level in the gap.", "At a charge of 0, it has 4 Cd at 2.26 Å, where S had 4 Cd at 2.53 Å.", "At a charge of +2 it can rearrange, but the best such structure that was found misses being stable by 0.27 eV where it comes nearest: it has 1 S at 1.66 Å and 2 Cd at 2.32 to 2.35 Å, where S had 4 Cd at 2.53 Å, and lies 1.4 Å off the site, and one S atom has moved 1.4 Å towards the defect's site.", "The defect's own relaxation in HSE06 gained 0.01 eV at +2, 0.02 eV at +1, 0.00 eV at 0 and 0.00 eV at −1."]}, "run_times": {"this_property": ["Our DFT code, r²SCAN single point, 2 runs (4 atoms): 6 s (144 k-points) and 8 s (486 k-points) on 4 vCPUs (AMD EPYC).", "Our DFT code, r²SCAN single point with band energies, 3 runs (4 atoms): from 5 s (144 k-points, bands at 3 k-points) to 6 s (245 k-points, bands at 4 k-points) on 4 vCPUs (AMD EPYC), summing to 17 s.", "Our DFT code, HSE06 single point (4 atoms, 144 k-points): 10 s on 16 vCPUs (AMD EPYC).", "Our DFT code, r²SCAN DFPT Γ-point phonons, permittivity and Born charges with their ground state (4 atoms, 196 k-points, 600-point k-mesh for the density and further k-points of its own for the field's response): 61 s on 4 vCPUs (AMD EPYC).", "pydefect, finite-size charge corrections, 23 runs: 2 to 3 s each on 4 vCPUs, summing to 49 s.", "Its runs, timed or not, include those on the perfect crystal, and the semilocal search for the defect's structures."]}}